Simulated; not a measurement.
{"formula": "La4Sb3O4", "space_group": "Amm2", "property": "Bader charges", "method": {"name": "r²SCAN, with Bader's analysis of the density", "program": "our DFT code", "known_error": "In our tests on over 100 crystals, our DFT code's and VASP's mean charges of an element differed by 0.01 e in the median, and by about 0.3 e at most, in perchlorates, where our DFT code's match a calculation with all the electrons."}, "notes": ["Sites are numbered by element in the order of the structure's list, and are given only where an element's atoms differ by 0.05 e or more.", "A Bader charge is not an oxidation state: in a salt it's usually smaller, and in an alloy it also counts how the atoms share the space.", "Our own script averages the atoms' charges, and gives any maximum of the density on a bond between two like atoms of a non-metal or metalloid to those atoms.", "Electrons between the atoms, as in an electride, count as an atom's unless the density has a maximum there.", "The values leave out spin–orbit coupling."], "values": {"mean_charges_e": {"La": 1.98, "Sb": -0.82, "O": -1.37}, "charges_of_unlike_sites_e": {"La1": 2.01, "La2": 1.95, "La3": 1.98, "Sb1": -0.78, "Sb2": -0.84}, "mean_basin_volumes_Å3": {"La": 20.8, "Sb": 39.2, "O": 14.7}}, "structure": {"cell": {"a": 8.481, "b": 4.175, "c": 14.655}, "sites": [["La", "2a", 0, 0, 0], ["La", "2b", 0.5, 0, 0.0155], ["La", "4c", 0.2404, 0, 0.6651], ["Sb", "2a", 0, 0, 0.2974], ["Sb", "4c", 0.3137, 0, 0.3586], ["O", "2a", 0, 0, 0.5766], ["O", "2b", 0.5, 0, 0.6017], ["O", "4c", 0.2453, 0, 0.0854]], "relaxed_in": "r²SCAN", "starting_structure": "a calculated one, made by putting other elements into a structure from the Materials Project or the Crystallography Open Database and relaxing it with the learned potential PET-OMat"}, "ground_state": {"method": "r²SCAN", "program": "our DFT code", "energy_above_hull_meV_per_atom": 8, "magnetic_order": "none"}, "run_times": {"this_property": ["Our DFT code, r²SCAN single point with Bader charges (11 atoms, 400 k-points): 25 s on 16 vCPUs (AMD EPYC)."]}}